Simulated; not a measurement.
{"conductor": "Ru (hcp)", "grain_boundary": "asymmetric 77° boundary (9 -5 -4 -3)/(-3 8 -5 -7)", "guest": "O", "series": ["O at the asymmetric 77° boundary (9 -5 -4 -3)/(-3 8 -5 -7) of Ru (hcp)", "8.69 guests per nm² at the asymmetric 77° boundary (9 -5 -4 -3)/(-3 8 -5 -7) of Ru (hcp)"], "method_of_the_energies": "Plane-wave PAW DFT in our DFT code, at 0 K, without vibrations or spin–orbit coupling. The periodic cell has 218 atoms, and two boundaries about 16 Å apart, which an inversion makes alike. r²SCAN relaxed its atoms (to 0.015 eV/Å, on a coarser mesh, and without the program's test for saddles) and its third vector. The energies are single points on a mesh of 24 k-points in the whole zone, in a single layer along the normal, with a Gaussian smearing of 0.15 eV extrapolated to none, and with the search for lower electronic states on. Those in PBEsol and RPBE are on r²SCAN's structures, scaled evenly to each method's own bulk volume. The plane waves fade out smoothly around 540 eV in r²SCAN, 510 eV in PBEsol and 510 eV in RPBE. The segregation energy is the mean cost of moving a guest to the boundary from the perfect crystal, so a negative one favours the boundary. In the perfect crystal the guest has the lowest of 3 forms that r²SCAN relaxed, in holes that a learned potential proposed or in an atom's place. That cell is fixed, and has 144 sites and 66 k-points. Any of the host's atoms that are gained or lost count at the bulk's energy. The clean boundary has the same cutoffs and k-points.", "method_of_the_resistance": "Landauer transmission at zero bias between two semi-infinite perfect crystals, from plane-wave PAW DFT in our DFT code, in r²SCAN, PBEsol and LAK (the meta-GGA of Lebeda, Aschebrock and Kümmel), all on one structure. The junction's potential comes from a slab of 313 atoms, with about 15 Å or more of each crystal, k-points that span 38 Å or more, a Gaussian smearing of 0.1 eV and no search for lower electronic states. Each crystal's potential comes from a bulk run of its own. The plane waves fade out smoothly around 540 eV in r²SCAN, 510 eV in PBEsol and 570 eV in LAK. The conductance per area, G, is averaged over the electrons' energies at 300 K, with the atoms at rest, and is summed over 62 inequivalent k-points in r²SCAN, on a fixed mesh of 12×10. With G₁ and G₂ the perfect crystals' ballistic conductances, the specific resistance is 1/G − (1/G₁ + 1/G₂)/2, a formula that takes the arriving electrons' directions to be randomised. 1 fΩ m² is 10⁻¹⁵ Ω m². The junction is one boundary of the periodic cell, cut midway to the next on each side, and not relaxed again. The program's second, refined self-consistent run was left out.", "structure_found_by": "The clean boundary is the lowest that r²SCAN relaxed after a search on learned potentials. Each of its repeats was given 8 guests. 2 independent searches, and one more from their best, made 5,618 trials on the learned NEP89 and PET-MAD-XS, many with annealing, that varied the guests' places and the host's atoms. The learned PET-MAD ranked the best, and another learned potential annealed the lowest again. r²SCAN relaxed 12 candidates, and this is the lowest that ended soundly, as the relaxation's mesh ranked them. No larger repeat was tried, and the search kept the boundary to a layer about 10 Å thick. The host could rebuild, so the added resistance includes any change of the host's own form, and the segregation energy any gain that the clean boundary's search had missed.", "tests": "For three lone O and C atoms at such boundaries in Ru and Cu, finer meshes at the boundary changed the segregation energy by at most 0.025 eV (2.5%). A finer sum over k-points, with 15 Å of each crystal in place of 11, changed the added resistance by at most 3% of itself. Thicker grains weren't tested with a guest. Without one, grains about 1.7 times as thick changed the resistance by 7% in MoSi2, by 4% in Cu and by under 2% in seven other conductors. On 15 ordered grain boundaries in 11 conductors, 25 Å of each crystal in the slab changed the resistance by at most 0.5%. As a second code, SIESTA with TBtrans repeated 21 of our smaller general boundaries and faults in PBEsol, on the same structures and by the same formula. Of those, 9 had guests, and all were drawn at random. Our DFT code's whole resistance differed from SIESTA's by a median 0.9%, and by at most 19%.", "lab_check": "We found no usable measurement of what a known amount of an impurity adds to a boundary's resistance. On elemental metals' clean boundaries this method missed its lab check, as in earlier studies, since real polycrystals resisted up to several times as much. These energies haven't been compared with measurements.", "geometry": {"chosen": "At random, from the boundaries with unlike planes on the two sides that fit a small periodic cell, are turned by over 15° and lie over 10° from a symmetric one. It stands for a general boundary, but isn't a draw from a real film's.", "lower grain": {"plane": "(9 -5 -4 -3)", "along_x": "[-1 -4 5 -3]"}, "upper grain": {"plane": "(-3 8 -5 -7)", "along_x": "[-4 -1 5 -3]"}, "disorientation_deg": 77, "that_smallest_equivalent_rotation's_axis_from_the_boundary's_normal_deg": 36, "largest_strain_of_either_grain_in_the_plane_percent": 0.14, "r²SCAN_lattice_constants_A": [2.704, 2.704, 4.262]}, "doubts": ["Some of these results are doubtful; see the notes after them."], "guests_per_nm2": 8.69, "segregation_energy_eV": {"r²SCAN": -2.4, "PBEsol": -2.47, "RPBE": -2.35}, "resistance": {"r²SCAN": {"specific_resistance_fOhm_m2": 1.0, "conductance_per_fOhm_m2": 0.6132, "perfect_crystal's_ballistic_conductance_per_fOhm_m2": {"lower grain": 1.53, "upper grain": 1.66}, "percent_of_channels_reflected": {"lower grain": 60.0, "upper grain": 63.0}, "percent_that_must_reflect_for_want_of_a_channel_at_the_same_wavevector_of_this_cell": {"lower grain": 1.0, "upper grain": 8.0}, "change_in_the_resistance_on_every_other_k_point_percent": -0.4}, "PBEsol": {"specific_resistance_fOhm_m2": 0.992, "conductance_per_fOhm_m2": 0.6162, "perfect_crystal's_ballistic_conductance_per_fOhm_m2": {"lower grain": 1.53, "upper grain": 1.65}, "percent_of_channels_reflected": {"lower grain": 59.6, "upper grain": 62.6}, "percent_that_must_reflect_for_want_of_a_channel_at_the_same_wavevector_of_this_cell": {"lower grain": 1.0, "upper grain": 8.0}, "change_in_the_resistance_on_every_other_k_point_percent": -0.4}, "LAK": {"specific_resistance_fOhm_m2": 1.02, "conductance_per_fOhm_m2": 0.6057, "perfect_crystal's_ballistic_conductance_per_fOhm_m2": {"lower grain": 1.53, "upper grain": 1.66}, "percent_of_channels_reflected": {"lower grain": 60.5, "upper grain": 63.5}, "percent_that_must_reflect_for_want_of_a_channel_at_the_same_wavevector_of_this_cell": {"lower grain": 1.0, "upper grain": 9.0}, "change_in_the_resistance_on_every_other_k_point_percent": -0.4}}, "its_range_across_methods_as_percent_of_their_mean": 3.2, "resistivity_that_one_such_boundary_across_a_line_every_10_nm_would_add_uOhm_cm": {"r²SCAN": 10.0, "PBEsol": 9.92, "LAK": 10.2}, "the_clean_boundary": {"r²SCAN_energy_J_m2": 1.85, "specific_resistance_fOhm_m2": {"r²SCAN": 0.704, "PBEsol": 0.706, "LAK": 0.713}}, "added_resistance": {"fOhm_m2": {"r²SCAN": 0.299, "PBEsol": 0.286, "LAK": 0.311}, "as_percent_of_the_clean": {"r²SCAN": 42.4, "PBEsol": 40.5, "LAK": 43.7}, "agreement": "Every method has the resistance rise.", "fOhm_m2_on_every_other_k_point": {"r²SCAN": 0.302, "PBEsol": 0.288, "LAK": 0.313}}, "the_boundary": {"about": "In r²SCAN, against the perfect crystal with as many atoms. An atom is disturbed if its dozen or so nearest neighbours lie, as a root mean square, over 0.26 Å from their places on either side. Those counts, the distances and the holes are of the host's atoms alone. A guest's neighbours reach to 1.25 times its shortest bond to another element, allowing for the atoms' sizes.", "guests": [{"height_over_the_boundary's_plane_A": 0.1, "neighbours_A": [["Ru", 2.06], ["Ru", 2.07], ["Ru", 2.09], ["Ru", 2.15], ["Ru", 2.4]], "Voronoi_volume_A3": 10.7, "Bader_charge_e": -0.95}, {"height_over_the_boundary's_plane_A": -1.3, "neighbours_A": [["Ru", 1.98], ["Ru", 1.99], ["Ru", 2.0]], "Voronoi_volume_A3": 12.5, "Bader_charge_e": -0.82}, {"height_over_the_boundary's_plane_A": -0.3, "neighbours_A": [["Ru", 1.94], ["Ru", 1.95], ["Ru", 1.98]], "Voronoi_volume_A3": 11.3, "Bader_charge_e": -0.89}, {"height_over_the_boundary's_plane_A": 0.3, "neighbours_A": [["Ru", 1.99], ["Ru", 2.01], ["Ru", 2.05], ["Ru", 2.05]], "Voronoi_volume_A3": 10.9, "Bader_charge_e": -0.96}, {"height_over_the_boundary's_plane_A": -0.2, "neighbours_A": [["Ru", 1.97], ["Ru", 2.06], ["Ru", 2.13], ["Ru", 2.25]], "Voronoi_volume_A3": 11.9, "Bader_charge_e": -0.92}, {"height_over_the_boundary's_plane_A": -0.7, "neighbours_A": [["Ru", 2.01], ["Ru", 2.04], ["Ru", 2.11]], "Voronoi_volume_A3": 12.7, "Bader_charge_e": -0.92}, {"height_over_the_boundary's_plane_A": 0.9, "neighbours_A": [["Ru", 1.94], ["Ru", 1.95], ["Ru", 1.98]], "Voronoi_volume_A3": 11.2, "Bader_charge_e": -0.83}, {"height_over_the_boundary's_plane_A": 1.1, "neighbours_A": [["Ru", 1.98], ["Ru", 2.01], ["Ru", 2.01]], "Voronoi_volume_A3": 12.2, "Bader_charge_e": -0.86}], "the_guest_in_the_bulk": {"sort": "an added atom", "neighbours_A": [["Ru", 1.88], ["Ru", 1.91], ["Ru", 1.91], ["Ru", 1.91]], "Voronoi_volume_A3": 9.9, "Bader_charge_e": -0.98}, "with_the_guests": {"repeat's_area_A2": 92.0, "excess_volume_A3_per_A2": 0.93, "disturbed_atoms_per_nm2": 34.8, "thickness_of_their_layer_A": 6.7, "change_in_pairs_within_3.24_A_per_nm2": {"Ru–Ru": -35.9}, "shortest_distances_A": {"Ru–Ru": {"here": 2.32, "in_the_bulk": 2.64}}, "roomiest_hole's_distance_to_its_atoms_A": {"here": 2.94, "in_the_bulk": 1.89}}, "clean": {"repeat's_area_A2": 92.0, "excess_volume_A3_per_A2": 0.25, "disturbed_atoms_per_nm2": 32.6, "thickness_of_their_layer_A": 5.1, "change_in_pairs_within_3.24_A_per_nm2": {"Ru–Ru": -18.5}, "shortest_distances_A": {"Ru–Ru": {"here": 2.28, "in_the_bulk": 2.64}}, "roomiest_hole's_distance_to_its_atoms_A": {"here": 2.13, "in_the_bulk": 1.89}}}, "structure": {"repeat_in_the_plane_A": [[8.3278, 0.0, 0.0], [-1.3171, 11.0508, 0.0]], "lower_crystal": {"fills_the_heights_below_A": 0.0, "vectors_A": [[8.3278, 0.0, 0.0], [-1.3171, 11.0508, 0.0], [3.945, -2.4985, 0.2934]], "atoms_A": [["Ru", 4.272, 11.716, -1.051], ["Ru", 3.614, 9.329, -0.122]]}, "atoms_between_A": [["Ru", 3.393, 1.717, 0.128], ["Ru", -0.766, 6.837, 0.166], ["Ru", 6.027, 10.273, 0.41], ["Ru", 3.179, 4.328, 0.473], ["Ru", 1.648, 7.779, 0.692], ["Ru", 7.127, 1.827, 0.767], ["Ru", 5.584, 5.278, 0.998], ["Ru", 1.425, 10.382, 1.033], ["Ru", 1.202, 2.78, 1.304], ["Ru", 5.356, 7.894, 1.347], ["Ru", 5.148, 0.271, 1.606], ["Ru", 0.985, 5.386, 1.618], ["Ru", -0.55, 8.83, 1.901], ["Ru", 4.921, 2.888, 1.927], ["Ru", 3.391, 6.333, 2.188], ["Ru", 0.539, 0.398, 2.223], ["Ru", 7.333, 3.82, 2.45], ["Ru", 3.176, 8.945, 2.537], ["Ru", 2.946, 1.322, 2.762], ["Ru", 7.121, 6.431, 2.818], ["Ru", 5.59, 9.903, 3.056], ["Ru", 2.734, 3.93, 3.112], ["Ru", 1.19, 7.401, 3.306], ["Ru", 6.685, 1.431, 3.428], ["Ru", 5.144, 4.904, 3.648], ["Ru", 1.004, 10.002, 3.721], ["Ru", 4.977, 7.531, 3.939], ["Ru", 0.781, 2.402, 3.976], ["Ru", 0.512, 5.026, 4.228], ["Ru", 3.42, 10.909, 4.304], ["Ru", -0.965, 8.45, 4.508], ["Ru", 4.474, 2.452, 4.513], ["Ru", 2.968, 5.98, 4.799], ["Ru", -1.195, 11.03, 4.855], ["Ru", 6.858, 3.484, 5.109], ["Ru", 2.728, 8.589, 5.108], ["Ru", 2.514, 0.974, 5.434], ["Ru", 6.691, 6.124, 5.475], ["Ru", 5.221, 9.403, 5.761], ["Ru", 2.342, 3.578, 5.821], ["Ru", 0.815, 7.003, 5.898], ["Ru", 6.253, 1.03, 6.11], ["Ru", 4.692, 4.435, 6.124], ["Ru", 0.526, 9.735, 6.311], ["O", 2.74, 7.108, 6.425], ["Ru", 0.252, 2.034, 6.563], ["Ru", 0.132, 4.595, 6.742], ["O", 6.086, 7.32, 7.016], ["Ru", 2.904, 10.551, 7.047], ["Ru", 4.114, 2.036, 7.124], ["O", 4.257, 9.229, 7.48], ["O", 2.118, 4.725, 7.513], ["Ru", 6.73, 10.807, 7.522], ["Ru", 6.428, 3.147, 7.783], ["O", 0.313, 6.688, 7.904], ["Ru", 5.444, 5.658, 7.941], ["O", -0.401, 9.223, 8.019], ["Ru", 2.136, 0.704, 8.241], ["Ru", 1.454, 3.202, 8.574], ["O", 4.005, 6.744, 8.665], ["Ru", 7.078, 7.631, 8.851], ["O", 2.069, 8.536, 8.903], ["Ru", 5.837, 0.935, 9.024], ["Ru", -0.537, 5.08, 9.048], ["Ru", 5.167, 9.451, 9.194], ["Ru", 3.184, 5.156, 9.442], ["Ru", 3.888, 2.632, 9.461], ["Ru", 1.193, 6.941, 9.763], ["Ru", 0.578, 9.556, 9.784], ["Ru", 8.227, 0.165, 10.01], ["Ru", 7.641, 2.717, 10.07], ["Ru", 5.636, 4.441, 10.264], ["Ru", 4.976, 7.078, 10.36], ["Ru", 3.672, 0.332, 10.559], ["Ru", 3.009, 8.836, 10.624], ["Ru", 1.695, 2.014, 10.849], ["Ru", 1.07, 4.568, 10.97], ["Ru", 6.727, 8.912, 11.211], ["Ru", 7.367, 6.398, 11.221], ["Ru", 4.734, 10.644, 11.419], ["Ru", 5.429, 2.136, 11.499], ["Ru", 3.441, 3.916, 11.765], ["Ru", 2.774, 6.436, 11.813], ["Ru", 0.791, 8.184, 12.087], ["Ru", 0.159, 10.761, 12.091], ["Ru", 7.837, 1.431, 12.358], ["Ru", 7.175, 3.978, 12.388], ["Ru", 5.187, 5.746, 12.626], ["Ru", 4.541, 8.299, 12.687], ["Ru", 2.571, 10.045, 12.908], ["Ru", 3.239, 1.539, 12.953], ["Ru", 1.259, 3.283, 13.225], ["Ru", 0.592, 5.843, 13.293], ["Ru", 6.955, 7.612, 13.535], ["Ru", 6.286, 10.174, 13.563], ["Ru", 5.633, 0.864, 13.815], ["Ru", 4.98, 3.409, 13.867], ["Ru", 3.008, 5.163, 14.114], ["Ru", 2.345, 7.723, 14.156], ["Ru", 0.375, 9.472, 14.412], ["Ru", 1.031, 0.976, 14.457], ["Ru", 7.387, 2.723, 14.694], ["Ru", 6.726, 5.277, 14.734], ["Ru", 4.749, 7.021, 14.982], ["Ru", 4.093, 9.582, 15.028], ["Ru", 3.439, 0.28, 15.283], ["Ru", 2.784, 2.841, 15.322], ["Ru", 0.805, 4.573, 15.575], ["Ru", 0.153, 7.131, 15.622]], "upper_crystal": {"fills_the_heights_above_A": 15.743, "vectors_A": [[-8.3278, 0.0, 0.0], [1.3171, -11.0508, 0.0], [-2.6312, 4.303, 0.2932]], "atoms_A": [["Ru", 0.151, 7.137, 15.621], ["Ru", -1.379, 7.609, 13.519]]}}, "notes_on_the_results": {"doubts": ["The host has changed its form, which the added resistance includes. With the guests taken out again, r²SCAN relaxes it to 2.78 eV a repeat above the clean form, where it has 0.807 fΩ m² against the clean form's 0.704.", "Fewer than two of the independent searches ended on a form that r²SCAN puts within 0.03 J/m² of this one, so a lower one may well exist."]}, "run_times": ["search for the boundary's low forms, on the learned potentials NEP89, PET-MAD-XS and PET-MAD, 3 runs: 3,686 to 3,694 s each on 32 vCPUs (AMD EPYC, Intel Xeon).", "anneals by molecular dynamics, and relaxations with a learned potential, and not DFT (222 atoms): 1,083 s on one shared H100.", "r²SCAN relaxation of a form of the boundary, in our DFT code, 12 runs (218 to 222 atoms): 21 to 33 s each on one H100.", "r²SCAN single points of the grains' perfect crystals, in our DFT code, 2 runs (2 atoms): 6 to 12 s each on one H200.", "r²SCAN relaxation of the clean boundary, in our DFT code (202 atoms): 14 s on one H200.", "relaxations of the guest in the perfect crystal's holes, on the learned potential PET-MAD (145 atoms): 95 s on 16 vCPUs (Intel Xeon).", "r²SCAN relaxation of the guest in the perfect crystal, in our DFT code, 3 runs (144 to 145 atoms): 184 to 344 s each on 16 vCPUs (AMD EPYC).", "r²SCAN single point of the perfect supercell, in our DFT code (144 atoms): 56 s on 16 vCPUs (AMD EPYC).", "r²SCAN single point of the guest in the perfect crystal, in our DFT code (145 atoms): 90 s on one H200.", "r²SCAN single point of the perfect supercell, in our DFT code (144 atoms): 72 s on one H200.", "PBEsol relaxation of the bulk, in our DFT code (2 atoms): 8 s on 16 vCPUs (AMD EPYC).", "PBEsol single point of the guest in the perfect crystal, in our DFT code (145 atoms): 56 s on one H200.", "PBEsol single point of the perfect supercell, in our DFT code (144 atoms): 40 s on one H200.", "RPBE relaxation of the bulk, in our DFT code (2 atoms): 9 s on 16 vCPUs (AMD EPYC).", "RPBE single point of the guest in the perfect crystal, in our DFT code (145 atoms): 57 s on one H200.", "RPBE single point of the perfect supercell, in our DFT code (144 atoms): 44 s on one H200.", "r²SCAN single point of the bicrystal with its guests, in our DFT code (218 atoms): 132 s on one H100.", "PBEsol single point of the bicrystal with its guests, in our DFT code (218 atoms): 56 s on one H100.", "PBEsol single points of the grains' perfect crystals, in our DFT code (2 atoms): 9 s on one H200.", "RPBE single point of the bicrystal with its guests, in our DFT code (218 atoms): 53 s on one H100.", "RPBE single points of the grains' perfect crystals, in our DFT code (2 atoms): 10 s on one H200.", "r²SCAN single point of the bicrystal, in our DFT code (202 atoms): 90 s on one H100.", "PBEsol single point of the bicrystal, in our DFT code (202 atoms): 56 s on one H200.", "RPBE single point of the bicrystal, in our DFT code (202 atoms): 45 s on one H200.", "r²SCAN transmission in our DFT code, 2 runs (305 to 313 atoms): 288 to 294 s each on one H100.", "PBEsol transmission in our DFT code (313 atoms): 279 s on one H100.", "LAK transmission in our DFT code (313 atoms): 339 s on one H100.", "r²SCAN transmission in our DFT code (305 atoms): 259 s on one H200.", "PBEsol transmission in our DFT code (305 atoms): 231 s on one H200.", "LAK transmission in our DFT code (305 atoms): 287 s on one H200.", "r²SCAN relaxation of the boundary with its guests taken out again, in our DFT code (202 atoms): 37 s on one H100."]}